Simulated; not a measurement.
{"series": "A dangling bond takes a halogen from a molecule (the surface: Ge(110), with one H on each top Ge atom; the site: 1; the atom's end groups: none; the atom's bonds to the solid: 3)", "what_changes": "the etchant", "about": "These values are gathered from the members' own records, and the series may have further members that aren't given here. A pair of members is compared in the methods that have both. The methods disagree on it if two put it in opposite orders, each by more than any stated margin, and it's otherwise too close to tell if one is within that margin. Signs are counted likewise. A percentage is null where the mean size is within the margin. Agreement between methods doesn't show that they're right.", "quantities": [{"quantity": "the adsorption energy, in eV", "methods_and_checks": ["Plane-wave PAW DFT on slabs in the DFT code, with no zero-point terms. A learned potential proposed the structures, r²SCAN+rVV10 converged them, and any other method is a single point on those. For five abstractions of H from silanes and germane by H or Br atoms in the gas, whose measured activation energies are 0.03 to 0.22 eV, r²SCAN+rVV10 and HSE06-D3(BJ) gave no barrier, and CCSD(T) on r²SCAN+rVV10's paths was 67% too low, so all missed our mark. RPBE has no dispersion term, so can put a state that dispersion binds, as it does a large adsorbed molecule, far too high. The methods' agreement is therefore also counted without it."], "members": [{"member": "HBr", "note": "Its own record lists a doubt.", "r²SCAN+rVV10": -0.29, "HSE06-D3(BJ)": -0.33, "rev-vdW-DF2": -0.28, "RPBE": -0.01}, {"member": "HCl", "note": "Its own record lists a doubt.", "r²SCAN+rVV10": -0.22, "HSE06-D3(BJ)": -0.26, "rev-vdW-DF2": -0.22, "RPBE": 0.0}], "agreement": {"margin": 0.03, "all methods but RPBE": {"on_each_member's_sign": {"agree": 2, "disagree": 0}, "on_each_pair's_order": {"agree": 1, "disagree": 0}}, "all methods": {"on_each_member's_sign": {"agree": 0, "disagree": 0, "too_close_to_tell": 2}, "on_each_pair's_order": {"agree": 0, "disagree": 0, "too_close_to_tell": 1}}, "HSE06-D3(BJ) against r²SCAN+rVV10": {"on_each_member's_sign": {"agree": 2, "disagree": 0}, "on_each_pair's_order": {"agree": 1, "disagree": 0}, "mean_difference": -0.04, "mean_absolute_difference_as_percent_of_the_mean_size": 15.7, "mean_absolute_difference_in_changes_between_members_as_percent_of_their_mean_size": 0.0}, "rev-vdW-DF2 against r²SCAN+rVV10": {"on_each_member's_sign": {"agree": 2, "disagree": 0}, "on_each_pair's_order": {"agree": 1, "disagree": 0}, "mean_difference": 0.005, "mean_absolute_difference_as_percent_of_the_mean_size": 2.0, "mean_absolute_difference_in_changes_between_members_as_percent_of_their_mean_size": 14.3}, "RPBE against r²SCAN+rVV10": {"on_each_member's_sign": {"agree": 0, "disagree": 0, "too_close_to_tell": 2}, "on_each_pair's_order": {"agree": 0, "disagree": 0, "too_close_to_tell": 1}, "mean_difference": 0.25, "mean_absolute_difference_as_percent_of_the_mean_size": 98.0, "mean_absolute_difference_in_changes_between_members_as_percent_of_their_mean_size": 85.7}}}, {"quantity": "the reaction energy, in eV", "methods_and_checks": ["Plane-wave PAW DFT on slabs in the DFT code, with no zero-point terms. A learned potential proposed the structures, r²SCAN+rVV10 converged them, and any other method is a single point on those. For five abstractions of H from silanes and germane by H or Br atoms in the gas, whose measured activation energies are 0.03 to 0.22 eV, r²SCAN+rVV10 and HSE06-D3(BJ) gave no barrier, and CCSD(T) on r²SCAN+rVV10's paths was 67% too low, so all missed our mark. RPBE has no dispersion term, so can put a state that dispersion binds, as it does a large adsorbed molecule, far too high. The methods' agreement is therefore also counted without it."], "members": [{"member": "HBr", "note": "Its own record lists a doubt.", "r²SCAN+rVV10": 0.59, "HSE06-D3(BJ)": 0.45, "rev-vdW-DF2": 0.78, "RPBE": 1.01}, {"member": "HCl", "note": "Its own record lists a doubt.", "r²SCAN+rVV10": 0.76, "HSE06-D3(BJ)": 0.67, "rev-vdW-DF2": 0.94, "RPBE": 1.13}, {"member": "HF", "note": "Its own record lists a doubt.", "r²SCAN+rVV10": 1.06, "HSE06-D3(BJ)": 1.14, "rev-vdW-DF2": 1.25, "RPBE": 1.29}], "agreement": {"margin": 0.03, "all methods but RPBE": {"on_each_member's_sign": {"agree": 3, "disagree": 0}, "on_each_pair's_order": {"agree": 3, "disagree": 0}}, "all methods": {"on_each_member's_sign": {"agree": 3, "disagree": 0}, "on_each_pair's_order": {"agree": 3, "disagree": 0}}, "HSE06-D3(BJ) against r²SCAN+rVV10": {"on_each_member's_sign": {"agree": 3, "disagree": 0}, "on_each_pair's_order": {"agree": 3, "disagree": 0}, "mean_difference": -0.05, "mean_absolute_difference_as_percent_of_the_mean_size": 12.9, "mean_absolute_difference_in_changes_between_members_as_percent_of_their_mean_size": 46.8}, "rev-vdW-DF2 against r²SCAN+rVV10": {"on_each_member's_sign": {"agree": 3, "disagree": 0}, "on_each_pair's_order": {"agree": 3, "disagree": 0}, "mean_difference": 0.187, "mean_absolute_difference_as_percent_of_the_mean_size": 23.2, "mean_absolute_difference_in_changes_between_members_as_percent_of_their_mean_size": 2.1}, "RPBE against r²SCAN+rVV10": {"on_each_member's_sign": {"agree": 3, "disagree": 0}, "on_each_pair's_order": {"agree": 3, "disagree": 0}, "mean_difference": 0.34, "mean_absolute_difference_as_percent_of_the_mean_size": 42.3, "mean_absolute_difference_in_changes_between_members_as_percent_of_their_mean_size": 40.4}}}]}